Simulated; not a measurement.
{"title": "Selective deposition: binding and first reactions of MoOCl₄ [tetrachlorooxomolybdenum] on bare Ru(10-10)", "notation": "A star marks what is bound to the surface.", "series": [{"series": "Selective deposition: MoOCl₄ [tetrachlorooxomolybdenum] on each surface", "what_changes": "the surface"}, {"series": "Selective deposition: each precursor on bare Ru(10-10)", "what_changes": "the precursor"}], "method": {"slab": "The slab was cut from the bulk crystal, with 8 atomic layers. The lowest 4 are held at the bulk's places. For this record DFT relaxed all but the 32 held atoms of the slab's 64 (Ru₆₄), in a periodic cell of 10.79 by 10.07 Å at 122° (0.92 nm²) that is 27.5 Å high.", "dft": "Plane-wave PAW DFT, with a cutoff of 540 eV (around which the plane waves fade out), a 3×3 mesh of k-points centred on Γ, Gaussian smearing of 0.2 eV and a dipole correction. Each gas is one molecule in a box, at the same cutoff. Structures were converged on r²SCAN+rVV10's own forces, to 0.03 eV/Å unless a doubt says otherwise, by our optimiser, in which a learned potential only chooses the next point. Each energy is then a single point with a search for lower electronic states, magnetic ones included. That search keeps the slab's magnetic order. The values in optB88-vdW, rev-vdW-DF2 and RPBE are such single points on r²SCAN+rVV10's structures, and not those methods' own minima or saddles. RPBE has no dispersion term, so can put a state that dispersion binds, as it does a large adsorbed molecule, far too high.", "search_for_poses": "Poses of the whole molecule were proposed by the learned potential PET-MAD-S 1.6.0 and another learned potential, from 208 starts and by brief heating. DFT relaxed 6 of the lowest. The bound state is the lowest that stayed whole, of those and of the reactions' own starts, and a lower one may exist.", "search_for_reactions": "The sorts of reaction were chosen by rule, from the molecule's groups and the face's sites. Each was searched with the potential PET-MAD (PET-MAD-S 1.6, learned from r²SCAN without spin), with D3(BJ) added, from many docked starts at a few sites of each kind and from the lowest poses, by climbing from half-made bonds and by driving them. DFT followed the likeliest paths of the likeliest sorts, going by their tops and by how firmly their products are held. A product is its own path's, and a lower one may lie at another site. A saddle has a negative curvature in DFT, and was followed down on both sides. No barrier was searched for between the gas, the bound state and a path's own start. A lower path, or another reaction altogether, may exist.", "warnings": "The optimiser's points go through the program's interface for dynamics, which can warn of a trajectory's energy whenever the search jumps to an unrelated structure. A real change of electronic state at a given structure shows against its single point, and is then listed as a doubt.", "states": "All of these are r²SCAN+rVV10's, unless a key names another method. An atom's number is its place in the cell, and a bonded neighbour is any atom within about 1.3 times the sum of the covalent radii, which at a saddle can be a mere contact. Energies count from the surface before the step, with any arriving gas far away. An imaginary wavenumber is from DFT's curvature along a direction that the optimiser's model gave, so its size is a lower limit. Atoms' moments are Hirshfeld's. Where a molecule has no bound empty level, its LUMO is a state of its box. A d band's centre is taken from 10 eV below the Fermi level to 5 eV above. The dipole is the whole cell's, and is positive where its positive end is on top. Lists of vibrations hold the other atoms still, and so can give a smaller imaginary one. Positions are those of the molecule and the atoms that hold it, with the vacuum along +z."}, "known_errors": ["This method's transition states missed our check against measurements: r²SCAN+rVV10 put 18 of 19, mostly of small molecules on silicon and metals, lower against the gas than experiments do, and was off by 0.38 eV on average (76% of their mean size, or 3.7 decades in a rate at 250 °C), and rev-vdW-DF2 by 0.30 eV (59%). A second check judged r²SCAN+rVV10's mean errors by pass marks that we fixed beforehand. Its measurements are mostly of small molecules, and its desorptions mostly of weakly bound ones, near 200 K. The 55 free-energy barriers to desorption from metals were 22% off, mostly too high, which passes, but is no better than guessing one value for all (rev-vdW-DF2 was 30% off, mostly too low, and misses). Without Au and Ag r²SCAN+rVV10's error is 32%, which would miss. The 31 on bare oxides and graphite were 18% off, which passes (rev-vdW-DF2 was 29% off, and misses). The 20 prefactors of desorption were 1.5 decades off, mostly too high, which only just passes, but is no better than guessing one value for all. The 16 free-energy barriers to a first reaction on metals were 26% off, mostly too low, which misses (rev-vdW-DF2 was 26% off, mostly too low, and misses). The 14 free-energy barriers to a layer's decomposition on metals were 51% off, mostly too high, which misses, and is no better than guessing one value for all (rev-vdW-DF2 was 50% off, and misses). The worst was four times too high, in a perfect layer that left its fragments no free site, and 3 more layers gave no value. The 10 chances that a precursor reacts at a collision were 4.2 decades off, too high in 8, which misses, and is no better than guessing one value for all (rev-vdW-DF2 was 4.0 decades off, too high in 8, and misses). About half of those references are our estimates from the dose that saturates a face, whereas the calculation is for its best site. The 12 chances that H₂ or CH₄ reacts at a collision with a metal were 1.6 decades off, too high in 12, which passes (rev-vdW-DF2 was 1.0 decades off, too high in 10, and passes). The 43 full layers' densities were 27% off, which misses. On metals the outcome was right for 42 of 43 molecules that react on heating, and 18 of 27 that leave whole, which misses. Another 5 of its slowest cases hadn't ended. No rate was checked for a precursor of Mo, Ru or Hf, on a native oxide, or for any precursor on a layer.", "In r²SCAN+rVV10, 39 bound states moved by 0.02 eV on average (1% of the binding), and by 0.2 eV at most. The tops of 34 fastest reactions moved by 0.11 eV (11% of the barrier): four were lower by 0.1 to 0.5 eV, and three were higher, the worst by 0.8 and 1.2 eV. Once a slower reaction's top fell by 0.5 eV, which made it the fastest. Both searches share their potentials and their rules for sites, so they can miss the same path.", "Outside the rates, energies are electronic ones, extrapolated to no smearing, with no zero-point, thermal or entropy terms and no spin–orbit coupling. They hold for this slab and coverage, and the slab's size wasn't varied for this case.", "The face is one ideal slab, without steps, defects or impurities other than any that its description names, and it carries one such molecule in each cell.", "These are calculated steps on ideal slabs, and no forecast of whether or where a film grows, even where the methods agree. A rule that we built on such steps called 22 of 50 published cases of selective deposition rightly (44%), where always saying “no selectivity” gets 25."], "binding": {"value": {"quantity": "adsorption energy, which is negative where it binds. With its sign turned it's the barrier to desorption, if none lies in the way of adsorption", "eV": {"r²SCAN+rVV10": -6.32, "optB88-vdW": -5.72, "rev-vdW-DF2": -5.85, "RPBE": -3.62}, "agreement": "The slab's 3 methods with dispersion agree on the sign, and span 0.60 eV, or 9% of r²SCAN+rVV10's value. RPBE, without dispersion, has the same sign as r²SCAN+rVV10."}, "relaxed_poses_above_the_lowest_in_r²SCAN+rVV10_eV": "0.00, 0.00, 0.00, 0.00, 0.10 (it reacted), 0.67. These are the relaxations' own energies, before any search for a lower magnetic state.", "held_by": "4 bonds between its Mo and the face's Ru, 5 bonds between its Cl and the face's Ru and 2 bonds between its O and the face's Ru", "shortest_distances_Å": {"its Mo to the face's Ru": 2.59, "its Cl to the face's Ru": 2.32, "its O to the face's Ru": 1.98}, "its_most_stretched_bond": "Mo–O, by 21%", "states": {"the surface alone": {"bonded_neighbours_Å": {"Ru49": "10 Ru at 2.61 to 2.70", "Ru63": "8 Ru at 2.60 to 2.70"}, "bader_charges_e": {"Ru49": -0.03, "Ru63": -0.05}, "moments_muB": {"cell": 0.0, "Ru49": 0.0, "Ru63": -0.77}, "work_function_eV": 4.86, "d_band_centres_from_the_fermi_level_eV": {"Ru49": -1.85, "Ru63": -1.68}, "cell's_moment_by_method_muB": {"r²SCAN+rVV10": 0.0, "rev-vdW-DF2": 0.0, "optB88-vdW": 0.0, "RPBE": 0.0}, "dipole_e_Å": 0.01}, "the free molecule": {"bonded_neighbours_Å": {"Mo65": "O66 1.65, Cl70 2.29, Cl67 2.29, Cl69 2.29, Cl68 2.29"}, "bader_charges_e": {"Mo65": 2.39}, "homo_lumo_gap_eV": {"r²SCAN+rVV10": 1.66}}, "the bound molecule": {"bonded_neighbours_Å": {"Ru49": "10 Ru at 2.58 to 2.69, Mo65 2.66", "Ru63": "O66 2.09, Mo65 2.59, 8 Ru at 2.60 to 2.74, Cl70 2.65", "Mo65": "O66 2.00, Cl69 2.36, Cl67 2.53, Cl70 2.56, Cl68 2.62, Ru63 2.59, Ru49 2.66, Ru62 2.71, Ru55 2.80"}, "bader_charges_e": {"Ru49": 0.02, "Ru63": 0.23, "Mo65": 1.53, "sum over the atoms from the gas": -1.37}, "moments_muB": {"cell": -0.46, "Ru49": -0.01, "Ru63": -0.05, "Mo65": 0.0}, "work_function_eV": 5.91, "dipole_e_Å": -0.52}}, "vibrations": {"method": "r²SCAN+rVV10, harmonic, with imaginary wavenumbers written as negative", "moving_atoms": "Cl4MoO", "zero_point_energy_less_the_reactants_eV": 0.0, "wavenumbers_per_cm": [469, 453, 347, 291, 281, 269, 258, 234, 196, 192, 177, 152, 147, 114, 97, 77, 70, 51]}, "positions_Å": "Ru49 4.05 5.30 12.97; Ru57 5.43 7.42 13.81; Ru60 -0.01 3.17 13.74; Ru61 0.00 7.45 13.73; Ru62 2.68 3.23 13.75; Ru63 2.69 7.43 13.79; Ru64 5.40 3.14 13.75; Mo65 2.90 5.39 15.37; O66 4.12 6.97 15.23; Cl67 4.94 3.99 15.86; Cl68 1.34 3.33 15.79; Cl69 2.99 5.50 17.72; Cl70 1.04 7.07 15.83"}, "notes_on_the_binding": ["In optB88-vdW the atoms' moments differ much from r²SCAN+rVV10's in the surface alone and the bound molecule.", "In rev-vdW-DF2 the atoms' moments differ much from r²SCAN+rVV10's in the surface alone and the bound molecule.", "In RPBE the atoms' moments differ much from r²SCAN+rVV10's in the surface alone and the bound molecule."], "reactions": [{"sort": "scission of its Mo–Cl bond", "equation": "MoOCl₄ → MoOCl₃* + Cl*", "reacting_bonds": {"where_the_path's_search_began": "with the molecule's Mo brought to a Ru atom bonded to ten Ru, and its Cl to a Ru atom bonded to eight Ru", "bonds_to_break": ["Mo65–Cl70"], "pairs_that_the_search_drew_together": ["Mo65–Ru50", "Cl70–Ru63"]}, "outcome": "One saddle was found on the path. The product has a lower form, which a learned potential found and DFT relaxed, and the way to it wasn't calculated. The reaction energy is that form's.", "values": [{"quantity": "barrier, from the bound molecule to the highest saddle", "eV": {"r²SCAN+rVV10": 0.18, "optB88-vdW": 0.14, "rev-vdW-DF2": 0.17, "RPBE": 0.13}, "agreement": "The slab's 3 methods with dispersion span 0.04 eV, or 22% of r²SCAN+rVV10's value."}, {"quantity": "energy of the highest saddle, from the reactants apart", "eV": {"r²SCAN+rVV10": -6.15, "optB88-vdW": -5.58, "rev-vdW-DF2": -5.68, "RPBE": -3.5}, "agreement": "The slab's 3 methods with dispersion agree on the sign, and span 0.57 eV, or 9% of r²SCAN+rVV10's value. RPBE, without dispersion, has the same sign as r²SCAN+rVV10."}, {"quantity": "reaction energy with all the products on the surface, from the reactants apart", "eV": {"r²SCAN+rVV10": -7.27, "optB88-vdW": -6.53, "rev-vdW-DF2": -6.7, "RPBE": -4.23}, "agreement": "The slab's 3 methods with dispersion agree on the sign, and span 0.74 eV, or 10% of r²SCAN+rVV10's value. RPBE, without dispersion, has the same sign as r²SCAN+rVV10."}], "notes": ["In the potential, 6 of the 35 paths that were found reached the product with no saddle.", "In optB88-vdW the atoms' moments differ much from r²SCAN+rVV10's in the surface before the step, the path's start, the saddle, the path's end and the settled product.", "In rev-vdW-DF2 the atoms' moments differ much from r²SCAN+rVV10's in the surface before the step, the path's start, the saddle, the path's end and the settled product.", "In RPBE the atoms' moments differ much from r²SCAN+rVV10's in the surface before the step, the path's start, the saddle, the path's end and the settled product."], "states": [{"state": "the path's start", "is": "a minimum", "energy_eV": -6.32, "lengths_Å": {"Mo65–Cl70": 2.63, "Mo65–Ru50": 2.68, "Cl70–Ru63": 2.43}, "bonded_neighbours_Å": {"Ru50": "10 Ru at 2.58 to 2.69, Mo65 2.68", "Ru63": "Cl70 2.43, 8 Ru at 2.58 to 2.72, Mo65 2.72", "Mo65": "O66 2.00, Cl67 2.36, Cl69 2.54, Cl68 2.54, Cl70 2.63, Ru58 2.60, Ru50 2.68, Ru63 2.72, Ru52 2.79", "Cl70": "Ru63 2.43, Ru57 2.45, Mo65 2.63"}, "bader_charges_e": {"Ru50": 0.02, "Ru63": 0.09, "Mo65": 1.54, "Cl70": -0.49, "sum over the atoms from the gas": -1.36}, "moments_muB": {"cell": -0.64, "Ru50": -0.01, "Ru63": -0.1, "Mo65": 0.01, "Cl70": 0.01}, "work_function_eV": 5.96, "dipole_e_Å": -0.54, "other_bonds_since_the_reactants": "Ru52–Mo65, Ru57–Cl70, Ru58–Mo65, Ru58–O66, Ru60–Cl68, Ru61–Cl69, Ru63–Mo65 and Ru64–O66 formed"}, {"state": "the saddle", "is": "a saddle", "energy_eV": -6.15, "lengths_Å": {"Mo65–Cl70": 3.34, "Mo65–Ru50": 2.68, "Cl70–Ru63": 2.44}, "imaginary_wavenumber_per_cm": 68, "bonded_neighbours_Å": {"Ru50": "10 Ru at 2.57 to 2.69, Mo65 2.68", "Ru63": "Cl70 2.44, 8 Ru at 2.57 to 2.72, Mo65 2.73", "Mo65": "O66 1.92, Cl67 2.33, Cl68 2.53, Cl69 2.56, Ru58 2.62, Ru50 2.68, Ru63 2.73, Ru52 2.79", "Cl70": "Ru57 2.38, Ru63 2.44"}, "bader_charges_e": {"Ru50": 0.01, "Ru63": 0.08, "Mo65": 1.53, "Cl70": -0.47, "sum over the atoms from the gas": -1.37}, "moments_muB": {"cell": -0.79, "Ru50": -0.02, "Ru63": -0.1, "Mo65": 0.0, "Cl70": 0.02}, "work_function_eV": 5.77, "dipole_e_Å": -0.45, "other_bonds_since_the_reactants": "Ru52–Mo65, Ru57–Cl70, Ru58–Mo65, Ru58–O66, Ru60–Cl68, Ru61–Cl69 and Ru64–O66 formed"}, {"state": "the path's end", "is": "a minimum", "energy_eV": -6.37, "lengths_Å": {"Mo65–Cl70": 3.88, "Mo65–Ru50": 2.66, "Cl70–Ru63": 2.49}, "bonded_neighbours_Å": {"Ru50": "10 Ru at 2.57 to 2.70, Mo65 2.66", "Ru63": "Cl70 2.49, 8 Ru at 2.58 to 2.74, Mo65 2.72", "Mo65": "O66 1.94, Cl67 2.31, Cl69 2.51, Cl68 2.56, Ru58 2.59, Ru50 2.66, Ru63 2.72, Ru52 2.73", "Cl70": "Ru49 2.44, Ru57 2.45, Ru63 2.49"}, "bader_charges_e": {"Ru50": 0.01, "Ru63": 0.08, "Mo65": 1.49, "Cl70": -0.45, "sum over the atoms from the gas": -1.45}, "moments_muB": {"cell": -0.12, "Ru50": 0.0, "Ru63": -0.09, "Mo65": -0.01, "Cl70": 0.01}, "work_function_eV": 5.46, "dipole_e_Å": -0.29, "other_bonds_since_the_reactants": "Ru49–Cl70, Ru52–Mo65, Ru57–Cl70, Ru58–Mo65, Ru58–O66, Ru58–Cl68, Ru60–Cl68, Ru61–Cl69 and 2 more formed"}, {"state": "the settled product", "bonded_neighbours_Å": {"Ru50": "10 Ru at 2.58 to 2.70, Mo65 2.59", "Ru63": "Cl67 2.48, 8 Ru at 2.59 to 2.72, Mo65 2.68", "Mo65": "O66 1.95, Cl68 2.48, Cl69 2.49, Cl67 2.53, Ru58 2.57, Ru50 2.59, Ru52 2.67, Ru63 2.68", "Cl70": "Ru62 2.39, Ru64 2.47, Ru49 2.58"}, "bader_charges_e": {"Ru50": 0.02, "Ru63": 0.08, "Mo65": 1.37, "Cl70": -0.46}, "moments_muB": {"cell": 0.0, "Ru50": -0.01, "Ru63": -0.09, "Mo65": 0.0, "Cl70": -0.01}, "work_function_eV": 5.02, "dipole_e_Å": -0.06}], "vibrations_at_its_top": {"method": "r²SCAN+rVV10, harmonic, with imaginary wavenumbers written as negative", "moving_atoms": "Cl4MoO", "zero_point_energy_less_the_reactants_eV": -0.01, "wavenumbers_per_cm": [525, 422, 360, 289, 275, 268, 268, 229, 189, 169, 157, 150, 142, 96, 91, 61, 44, -64]}, "positions_Å": {"the saddle": "Ru50 6.74 1.03 12.96; Ru57 10.82 -1.06 13.74; Ru58 8.07 3.21 13.72; Ru60 10.78 3.21 13.75; Ru61 5.39 -1.11 13.75; Ru63 8.11 -1.02 13.77; Ru64 5.39 3.17 13.79; Mo65 7.90 1.18 15.37; O66 6.73 2.70 15.26; Cl67 8.18 0.70 17.63; Cl68 9.96 2.55 15.87; Cl69 5.77 -0.16 15.84; Cl70 9.53 -1.72 15.63", "the settled product": "Ru49 9.45 -3.23 13.03; Ru50 6.76 1.06 12.96; Ru57 10.82 -1.06 13.73; Ru58 8.08 3.22 13.73; Ru60 10.76 3.21 13.77; Ru61 5.39 -1.07 13.77; Ru62 8.09 -5.40 13.73; Ru63 8.10 -1.05 13.72; Ru64 5.40 3.12 13.83; Mo65 7.98 1.15 15.24; O66 6.83 2.72 15.31; Cl67 9.40 -0.87 15.83; Cl68 9.95 2.49 15.94; Cl69 6.00 -0.19 15.93; Cl70 9.30 -4.21 15.42"}}, {"sort": "scission of its Mo–O bond", "equation": "MoOCl₄ → MoCl₄* + O*", "reacting_bonds": {"where_the_path's_search_began": "with the molecule's Mo brought to a Ru atom bonded to ten Ru, and its O to a Ru atom bonded to eight Ru", "bonds_to_break": ["Mo65–O66"], "pairs_that_the_search_drew_together": ["Mo65–Ru49", "O66–Ru57"]}, "outcome": "One saddle was found on the path. The product has a lower form, which a learned potential found and DFT relaxed, and the way to it wasn't calculated. The reaction energy is that form's.", "values": [{"quantity": "barrier, from the bound molecule to the highest saddle", "eV": {"r²SCAN+rVV10": 0.5, "optB88-vdW": 0.57, "rev-vdW-DF2": 0.53, "RPBE": 0.63}, "agreement": "The slab's 3 methods with dispersion span 0.07 eV, or 14% of r²SCAN+rVV10's value."}, {"quantity": "energy of the highest saddle, from the reactants apart", "eV": {"r²SCAN+rVV10": -5.82, "optB88-vdW": -5.15, "rev-vdW-DF2": -5.32, "RPBE": -2.99}, "agreement": "The slab's 3 methods with dispersion agree on the sign, and span 0.67 eV, or 12% of r²SCAN+rVV10's value. RPBE, without dispersion, has the same sign as r²SCAN+rVV10."}, {"quantity": "reaction energy with all the products on the surface, from the reactants apart", "eV": {"r²SCAN+rVV10": -6.88, "optB88-vdW": -6.1, "rev-vdW-DF2": -6.27, "RPBE": -3.85}, "agreement": "The slab's 3 methods with dispersion agree on the sign, and span 0.78 eV, or 11% of r²SCAN+rVV10's value. RPBE, without dispersion, has the same sign as r²SCAN+rVV10."}], "notes": ["In optB88-vdW the atoms' moments differ much from r²SCAN+rVV10's in the surface before the step, the path's start, the saddle, the path's end and the settled product.", "In rev-vdW-DF2 the atoms' moments differ much from r²SCAN+rVV10's in the surface before the step, the path's start, the saddle, the path's end and the settled product.", "In RPBE the atoms' moments differ much from r²SCAN+rVV10's in the surface before the step, the path's start, the saddle, the path's end and the settled product."], "states": [{"state": "the saddle", "is": "a saddle", "energy_eV": -5.82, "lengths_Å": {"Mo65–O66": 2.44, "Mo65–Ru49": 2.58, "O66–Ru57": 1.99}, "imaginary_wavenumber_per_cm": 173, "bonded_neighbours_Å": {"Ru49": "O66 2.02, Mo65 2.58, 10 Ru at 2.62 to 2.76", "Ru57": "O66 1.99, 8 Ru at 2.58 to 2.73", "Mo65": "Cl70 2.33, Cl67 2.50, Cl69 2.54, Cl68 2.55, O66 2.44, Ru49 2.58, Ru63 2.66, Ru62 2.67, Ru55 2.73", "O66": "Ru57 1.99, Ru49 2.02, Ru51 2.34, Mo65 2.44"}, "bader_charges_e": {"Ru49": 0.2, "Ru57": 0.24, "Mo65": 1.42, "O66": -0.94, "sum over the atoms from the gas": -1.48}, "moments_muB": {"cell": -0.02, "Ru49": 0.01, "Ru57": 0.15, "Mo65": 0.04, "O66": 0.01}, "work_function_eV": 5.69, "dipole_e_Å": -0.41, "other_bonds_since_the_reactants": "Ru51–O66, Ru55–Mo65, Ru60–Cl67, Ru61–Cl68, Ru62–Mo65, Ru62–Cl69, Ru63–Mo65, Ru63–Cl68 and 1 more formed"}, {"state": "the settled product", "bonded_neighbours_Å": {"Ru49": "O66 2.04, 10 Ru at 2.60 to 2.74", "Ru57": "O66 2.23, 8 Ru at 2.59 to 2.73", "Mo65": "Cl68 2.49, Cl67 2.49, Cl69 2.51, Cl70 2.51, Ru55 2.53, Ru60 2.63, Ru61 2.63, Ru53 2.78", "O66": "Ru49 2.04, Ru51 2.04, Ru57 2.23, Ru64 2.25"}, "bader_charges_e": {"Ru49": 0.25, "Ru57": 0.15, "Mo65": 1.19, "O66": -0.92}, "moments_muB": {"cell": -0.57, "Ru49": 0.03, "Ru57": 0.26, "Mo65": -0.03, "O66": 0.0}, "work_function_eV": 4.95, "dipole_e_Å": -0.03}]}], "rates": {"about": "Rates are by transition-state theory, from each named method's energies on r²SCAN+rVV10's structures, with a value for each temperature. The spread is the range of the methods' logarithms. rev-vdW-DF2 and optB88-vdW are close kin, so their agreement shows little. Gases are ideal, with their translation, rigid rotation, symmetry number and spin. Calculated vibrations are r²SCAN+rVV10's harmonic ones, of the whole molecule and of the surface's light atoms that it engages. A small imaginary one counts as real, and any under 50 cm⁻¹ is raised to that. Estimated vibrations come from a rule of ours, which turns a gas's rigid motions into soft vibrations and is fitted to calculated ones, so their prefactors are only typical ones. On 919 calculated states, most of them outside that fit, it misses the free energy's thermal part by 12% on average (about 13-fold in a rate at 280 °C), and by far more with bulky ligands, so it's shifted to match a like calculated state where there is one. Every site is taken to cover 0.2 nm², to match the calculated one, to ignore its neighbours and to trap each molecule that strikes it while it's empty. Desorption follows from that by detailed balance. “At once” marks a constant over kT/h, about 10¹³ s⁻¹, where this theory fails and no spread is given. A reaction's rate is how fast an unreacted site is converted for good, if that were its only reaction. A product can fall back until its by-product leaves, or until a further step uses it up, which is assumed to take a second. Only the time that a site spends unreacted is counted, so a rate can exceed that step's. The rate includes the wait for a molecule, so it can't exceed the collisions, and methods that all reach that limit may still differ on the barrier. Tunnelling, other conformers and a weakly bound molecule's free gliding are left out, so the spread isn't the whole error. These are single steps on an ideal face, and not rates of growth.", "celsius": [150, 250, 350, 450], "gas_pressure_Pa": 10, "log10_collisions_with_a_site_per_second": [4.2, 4.2, 4.1, 4.1], "the_whole_molecule": {"vibrations": "calculated", "entropy_of_adsorption_J_per_mol_K_at_250_C_and_1_bar": -195, "desorption": {"log10_prefactor_per_second_at_250_C": 18.1, "arrhenius_activation_energy_eV_at_250_C": {"r²SCAN+rVV10": 6.23, "rev-vdW-DF2": 5.76, "optB88-vdW": 5.63}, "log10_rate_constant_per_second": {"r²SCAN+rVV10": [-56.1, -41.9, -32.3, -25.3], "rev-vdW-DF2": [-50.4, -37.3, -28.4, -22.0], "optB88-vdW": [-49.0, -36.1, -27.4, -21.2], "spread": [7.1, 5.8, 4.9, 4.1]}}, "log10_share_of_sites_taken_if_it_did_not_react": {"r²SCAN+rVV10": [0.0, 0.0, 0.0, 0.0], "rev-vdW-DF2": [0.0, 0.0, 0.0, 0.0], "optB88-vdW": [0.0, 0.0, 0.0, 0.0], "spread": [0.0, 0.0, 0.0, 0.0]}}, "reactions": [{"equation": "MoOCl₄ → MoOCl₃* + Cl*", "vibrations": "calculated", "over_its_transition_state_from_the_bound_molecule": {"log10_prefactor_per_second_at_250_C": 12.7, "arrhenius_activation_energy_eV_at_250_C": {"r²SCAN+rVV10": 0.18, "rev-vdW-DF2": 0.17, "optB88-vdW": 0.14}, "log10_rate_constant_per_second": {"r²SCAN+rVV10": [10.6, 11.0, 11.2, 11.4], "rev-vdW-DF2": [10.6, 11.0, 11.3, 11.5], "optB88-vdW": [10.9, 11.3, 11.5, 11.6], "spread": [0.3, 0.3, 0.3, 0.2]}}, "log10_reverse_rate_constant_per_second": {"r²SCAN+rVV10": [-0.5, 2.1, 3.8, 5.1], "rev-vdW-DF2": [0.7, 3.1, 4.6, 5.8], "optB88-vdW": [1.5, 3.7, 5.2, 6.2], "spread": [2.0, 1.6, 1.4, 1.1]}, "log10_chance_that_a_colliding_molecule_reacts_before_it_leaves": {"r²SCAN+rVV10": [0.0, 0.0, 0.0, 0.0], "rev-vdW-DF2": [0.0, 0.0, 0.0, 0.0], "optB88-vdW": [0.0, 0.0, 0.0, 0.0], "spread": [0.0, 0.0, 0.0, 0.0]}, "log10_rate_per_site_per_second_if_it_were_the_only_reaction": {"r²SCAN+rVV10": [4.2, 4.2, 4.1, 4.1], "rev-vdW-DF2": [4.2, 4.2, 4.1, 4.1], "optB88-vdW": [4.2, 4.2, 4.1, 4.1], "spread": [0.0, 0.0, 0.0, 0.0]}}, {"equation": "MoOCl₄ → MoCl₄* + O*", "note": "By r²SCAN+rVV10 at 450 °C its product mostly falls back, so its rate rests on the assumed further step, and would be higher if that is quicker, as when its parts move apart on the metal or one of them desorbs.", "vibrations": "calculated and estimated", "over_its_transition_state_from_the_bound_molecule": {"log10_prefactor_per_second_at_250_C": 12.6, "log10_rate_constant_per_second": {"r²SCAN+rVV10": [6.7, 7.8, 8.6, 9.1], "rev-vdW-DF2": [6.4, 7.6, 8.4, 9.0], "optB88-vdW": [5.9, 7.2, 8.0, 8.7], "spread": [0.8, 0.6, 0.6, 0.4]}}, "log10_rate_per_site_per_second_if_it_were_the_only_reaction": {"r²SCAN+rVV10": [4.2, 4.1, 3.9, 3.5], "rev-vdW-DF2": [4.1, 3.7, 3.2, 2.7], "optB88-vdW": [4.0, 3.4, 2.8, 2.4], "spread": [0.2, 0.7, 1.1, 1.1]}}]}, "run_times": ["placing of the adsorbate's starts, by geometry alone: 3 s on 4 vCPUs (AMD EPYC).", "relaxations with a learned potential, and not DFT, 2 runs (70 atoms): 1 to 28 s each on one shared H100.", "anneals by molecular dynamics, and relaxations with a learned potential, and not DFT, 3 runs (70 atoms): 27 to 63 s each on one shared H100.", "search for poses with the learned potential PET-MAD-S 1.6.0 and D3 (70 atoms): 616 s on 16 vCPUs (Intel Xeon).", "r²SCAN+rVV10 relaxation, with the learned potential PET-MAD choosing the steps, 2 runs (64 atoms): 137 to 917 s each on 16 vCPUs (AMD EPYC, Intel Xeon).", "r²SCAN+rVV10 single point, with a search for lower electronic states, 2 runs (64 atoms): 705 to 3,683 s each on 16 vCPUs (AMD EPYC).", "r²SCAN+rVV10 relaxation of a molecule in the DFT code, with the learned potential PET-MAD choosing the steps (6 atoms): 19 s on 8 vCPUs (AMD EPYC).", "r²SCAN+rVV10 single point of a molecule in the DFT code, with a search for lower electronic states (6 atoms): 23 s on 8 vCPUs (AMD EPYC).", "r²SCAN+rVV10 relaxation, with the learned potential PET-MAD choosing the steps, 8 runs (70 atoms): 407 to 3,212 s each on 32 vCPUs (AMD EPYC, Intel Xeon).", "r²SCAN+rVV10 single point, with a search for lower electronic states, 9 runs (70 atoms): 280 to 2,960 s each on 32 vCPUs (AMD EPYC, Intel Xeon).", "search for the step's paths with the learned potential PET-MAD and D3(BJ), 2 runs (70 atoms): 963 to 2,601 s each on 16 vCPUs (AMD EPYC, Intel Xeon).", "r²SCAN+rVV10 search for saddles and their ends in the DFT code, with the learned potential PET-MAD choosing the steps, 2 runs (70 atoms): 5,070 to 40,685 s each on 32 vCPUs (AMD EPYC, Intel Xeon).", "rev-vdW-DF2 single point, with a search for lower electronic states, 3 runs (70 atoms): 193 to 585 s each on 32 vCPUs (AMD EPYC, Intel Xeon).", "optB88-vdW single point, with a search for lower electronic states, 3 runs (70 atoms): 185 to 495 s each on 32 vCPUs (AMD EPYC, Intel Xeon).", "RPBE single point, with a search for lower electronic states, 3 runs (70 atoms): 235 to 554 s each on 32 vCPUs (AMD EPYC, Intel Xeon).", "rev-vdW-DF2 single point of a molecule in the DFT code, with a search for lower electronic states (6 atoms): 56 s on 8 vCPUs (Intel Xeon).", "optB88-vdW single point of a molecule in the DFT code, with a search for lower electronic states (6 atoms): 19 s on 8 vCPUs (AMD EPYC).", "RPBE single point of a molecule in the DFT code, with a search for lower electronic states (6 atoms): 34 s on 8 vCPUs (Intel Xeon).", "rev-vdW-DF2 single point, with a search for lower electronic states (64 atoms): 389 s on 16 vCPUs (AMD EPYC).", "optB88-vdW single point, with a search for lower electronic states (64 atoms): 274 s on 16 vCPUs (AMD EPYC).", "RPBE single point, with a search for lower electronic states (64 atoms): 889 s on 16 vCPUs (Intel Xeon).", "rev-vdW-DF2 single points on 3 structures in the DFT code, with a search for lower electronic states, 2 runs (70 atoms): 809 to 2,094 s each on 32 vCPUs (AMD EPYC, Intel Xeon).", "optB88-vdW single points on 3 structures in the DFT code, with a search for lower electronic states, 2 runs (70 atoms): 536 to 596 s each on 32 vCPUs (AMD EPYC).", "RPBE single points on 3 structures in the DFT code, with a search for lower electronic states, 2 runs (70 atoms): 1,589 to 1,680 s each on 32 vCPUs (Intel Xeon).", "r²SCAN+rVV10 force constants by finite differences in the DFT code, 3 runs (70 atoms): 3,173 to 6,371 s each on 32 vCPUs (AMD EPYC, Intel Xeon).", "r²SCAN+rVV10 force constants by finite differences in the DFT code (6 atoms): 155 s on 8 vCPUs (AMD EPYC)."]}